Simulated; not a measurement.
{"formula": "La2MgZn3Ge4", "space_group": "P-4m2", "property": "electric field gradients and quadrupole couplings", "method": {"name": "r²SCAN", "program": "dft", "known_error": "In our tests on 74 crystals, 83 quadrupole couplings of various elements lay typically 10% from the measured ones, and within 25% four times in five, though small ones can be far off."}, "notes": ["The gradients are for atoms at rest. Vzz is the tensor's principal value of largest size. A coupling is the size of eQVzz/h, for the isotope's tabulated quadrupole moment Q (Stone, IAEA, INDC(NDS)-0833, 2021). A site's number counts its element's sites in the structure's order."], "caution": "Some of these results are doubtful; see the notes after them.", "values": {"sites": {"La": {"Vzz_1e21_V_per_m2": 3.22, "asymmetry": 0.24, "Vzz_axis": "along c (towards a neighbouring Zn)", "isotope": "139La", "quadrupole_coupling_size_MHz": 16.0, "highest_NQR_line_MHz": 3.41}, "Mg": {"Vzz_1e21_V_per_m2": -0.72, "asymmetry": 0.0, "isotope": "25Mg", "quadrupole_coupling_size_MHz": 3.44, "highest_NQR_line_MHz": 1.03}, "Zn1": {"Vzz_1e21_V_per_m2": -0.77, "asymmetry": 0.0, "isotope": "67Zn", "quadrupole_coupling_size_MHz": 2.28, "highest_NQR_line_MHz": 0.684}, "Zn2": {"Vzz_1e21_V_per_m2": -1.12, "asymmetry": 0.0, "isotope": "67Zn", "quadrupole_coupling_size_MHz": 3.32, "highest_NQR_line_MHz": 0.995}, "Ge1": {"Vzz_1e21_V_per_m2": -11.3, "asymmetry": 0.0, "isotope": "73Ge", "quadrupole_coupling_size_MHz": 53.5, "highest_NQR_line_MHz": 8.92}, "Ge2": {"Vzz_1e21_V_per_m2": -11.5, "asymmetry": 0.0, "isotope": "73Ge", "quadrupole_coupling_size_MHz": 54.7, "highest_NQR_line_MHz": 9.12}, "Ge3": {"Vzz_1e21_V_per_m2": -6.29, "asymmetry": 0.27, "isotope": "73Ge", "quadrupole_coupling_size_MHz": 29.8, "highest_NQR_line_MHz": 4.94}}}, "structure": {"cell": {"a": 4.465, "c": 10.314}, "sites": [["La", "2g", 0, 0.5, 0.2677], ["Mg", "1a", 0, 0, 0], ["Zn", "1b", 0.5, 0.5, 0], ["Zn", "2g", 0, 0.5, 0.6195], ["Ge", "1c", 0.5, 0.5, 0.5], ["Ge", "1d", 0, 0, 0.5], ["Ge", "2g", 0, 0.5, 0.8576]], "relaxed_in": "r²SCAN", "starting_structure": "a calculated one from the Alexandria database"}, "ground_state": {"method": "r²SCAN", "program": "dft", "energy_above_hull_meV_per_atom": 41, "magnetic_order": "none"}, "notes_on_the_results": {"notes": ["At Mg, Zn1, Zn2, Ge1, Ge2 and Ge3, a coarser mesh of k-points may change the gradient by up to a quarter, or by 0.04 × 10²¹ V/m² where it is small."]}, "run_times": {"this_property": ["r²SCAN single point with electric field gradients, 2 runs (10 atoms): 19 s (968 k-points) and 27 s (1,960 k-points) on 16 vCPUs (AMD EPYC)."]}}